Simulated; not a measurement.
{"title": "Nb dissolved in Zr", "series": ["Guests in Zr, on the host's site", "Nb in elemental metals, on the host's site"], "method": "Plane-wave PAW DFT in our DFT code, in a neutral periodic cell of the ideal crystal, of fixed size, at 0 K, with no zero-point energy or spin–orbit coupling. The learned potential PET-MAD-S 1.6 proposed starting structures, and gives none of the values. r²SCAN relaxed them with quicker settings: a 2×2×2 k-mesh, a smearing of 0.2 eV, coarser grids, larger cores for a host's late metals, and plane waves that fade out around 390 eV. r²SCAN's energies are single points at those structures, on a 5×5×4 mesh (interpolated from a coarser one) with that cutoff at 390 eV and a search for lower electronic and magnetic states, and are extrapolated from a smearing of 0.1 eV to none. PBEsol, RPBE and optB86b-vdW gave single points on the coarse mesh, with spin only where r²SCAN has moments and with those structures stretched to each one's own lattice, and take r²SCAN's correction for the mesh.", "definitions": "A solution energy is that of putting one guest atom in the crystal, and is positive where that costs energy. The guest comes from body-centred cubic Nb. A removed host atom joins the host. A relaxation volume is by how much the defect would swell the crystal at a fixed shape (which the bulk modulus also assumes), from the cell's pressure. The strain energy is roughly what that swelling would take off the solution energy, and hasn't been taken off. A route's highest saddle includes the making of any vacancy, and so is its activation energy in equilibrium, along its easiest direction. Routes and sites that aren't listed aren't compared, and may be lower.", "known_errors": "These solution energies haven't been checked against measurements. In metals, solutes' activation energies by vacancies were on average 6% off the measured ones, and their differences 74%. That misses our mark for the differences. In tests, a final mesh 1.6 times as dense moved 9 solution energies by 0.03 eV on average (0.9% of their size, and 0.06 eV at most). Cells of twice the size moved 15 solution energies by 0.05 eV on average (1.4% of their size, and 0.19 eV at most). VASP in our DFT code's place moved 9 solution energies by 0.01 eV on average (0.3% of their size, and 0.03 eV at most).", "host": {"name": "Zr", "structure": "hexagonal close-packed", "space_group": "P6_3/mmc (194)", "r²SCAN lattice constants, Å": [3.245, 3.245, 5.155], "r²SCAN bulk modulus, GPa": 95, "supercell": "96 sites, at least 12.98 Å from their images"}, "sites": {"on the Zr site": {"solution energy, eV": {"r²SCAN": 0.68, "PBEsol": 0.65, "RPBE": 0.63, "optB86b-vdW": 0.63}, "agreement": "r²SCAN, PBEsol, RPBE and optB86b-vdW put it from 0.63 to 0.68 eV, a spread of 7% of r²SCAN's value.", "in r²SCAN": {"guest's nearest atoms' distances, Å": {"Zr": [3.14, 3.14, 3.14, 3.14, 3.15, 3.15, 3.2, 3.2, 3.2, 3.21, 3.21, 3.21]}, "guest's moment, μB": 0.0, "relaxation volume, Å³": -5.8, "those distances in the perfect crystal, Å": {"Zr": [3.19, 3.19, 3.19, 3.19, 3.19, 3.19, 3.24, 3.24, 3.24, 3.24, 3.24, 3.24]}, "guest's distance from the site, Å": 0.01, "largest move of a host atom, Å": 0.05, "strain energy of the fixed cell, eV": 0.0, "atoms around the guest (x y z from it, Å)": "Zr 1.59 -0.91 -2.56; Zr -1.59 -0.91 -2.55; Zr -1.59 -0.91 2.56; Zr 1.59 -0.91 2.56; Zr 0.00 1.84 -2.55; Zr 0.00 1.84 2.55; Zr 1.59 -2.77 0.00; Zr 3.20 0.02 0.00; Zr -1.60 -2.77 0.00; Zr 1.60 2.77 0.00; Zr -3.21 0.02 0.00; Zr -1.62 2.77 0.00"}}}, "compared": {"each route's highest saddle over the guest on its lowest site, eV": {"by vacancies": {"r²SCAN": 2.94, "PBEsol": 2.71, "RPBE": 2.65, "optB86b-vdW": 2.71}}}, "run_times": ["r²SCAN relaxation of the perfect supercell, in our DFT code (96 atoms): 91 s on 16 vCPUs (AMD EPYC).", "r²SCAN single points at the full cutoff, on the fine mesh with a search for lower electronic states, and on the coarse mesh, in our DFT code (96 atoms): 557 s on 16 vCPUs (AMD EPYC).", "single points in PBEsol, RPBE, optB86b-vdW, in our DFT code, 2 runs (96 atoms): 147 s each on 8 vCPUs (AMD EPYC).", "relaxations of a reference crystal or molecule in each functional, in our DFT code, 4 runs (1 to 2 atoms): 5 to 13 s each on 8 vCPUs (AMD EPYC).", "a search for single sites' forms with the learned potential PET-MAD-S 1.6, which only proposes structures (96 atoms): 63 s on 4 vCPUs (AMD EPYC).", "r²SCAN relaxations of one site, in our DFT code (96 atoms): 212 s on 8 vCPUs (AMD EPYC).", "r²SCAN single points at the full cutoff, on the fine mesh with a search for lower electronic states, and on the coarse mesh, in our DFT code (96 atoms): 39 s on one H100."]}